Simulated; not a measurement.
{"formula": "Zr2Zn2InGa", "space_group": "P-6m2", "property": "optical response and colour of a metal", "method": {"name": "r²SCAN", "program": "dft", "known_error": "In our tests on 21 metals, its reflectance near 633 nm missed the measured one by 4 percentage points in the median, but by 19 to 28 in copper, TiN and AuAl₂, and in an earlier test by 38 in VN."}, "notes": ["The spectrum is that of independent particles, without local fields or spin–orbit coupling. The free electrons' damping isn't calculated, but taken as 0.1 eV. The transitions between bands are smeared by 0.1 eV, and their lifetimes, which would smooth peaks and dips, are left out.", "A reflectance is a flat surface's at normal incidence, and the colour is that of its mirror reflection in daylight. They and ε are means over polarisations. The film is free-standing and has that mean ε, and the sunlight is AM1.5G. The sphere is far smaller than the wavelength, and a value for a range is a mean over photon energy. The dip is the lowest clear local minimum from 390 to 750 nm, and its place is only rough.", "The lowest plasmon is taken as the first energy at which ε₁ rises through zero with an ε₂ under 2, or under 5 if that zero is sharp. The strongest peak of energy loss can lie far higher. Over 8 eV ε₁ often grazes zero, so the plasmon can be many eV wide, and another zero could have counted. Its energy hasn't been tested against measurement."], "structure": {"cell": {"a": 4.414, "c": 6.506}, "sites": [["Zr", "2g", 0, 0, 0.2412], ["Zn", "1c", "1/3", "2/3", 0], ["Zn", "1f", "2/3", "1/3", 0.5], ["In", "1d", "1/3", "2/3", 0.5], ["Ga", "1e", "2/3", "1/3", 0]], "relaxed_in": "r²SCAN", "starting_structure": "a calculated one from the Open Quantum Materials Database"}, "values": {"unscreened_plasma_energy_of_free_electrons_eV": 3.23, "least_unscreened_plasma_energy_over_polarisations_eV": 2.42, "polarisation_of_plasmon_and_onset": "along c", "lowest_plasmon_eV": 14.86, "interband_onset_eV": null, "reflectance_percent": {"450 nm": 44, "550 nm": 46, "633 nm": 50, "650 nm": 51}, "permittivity_at_633_nm": {"ε1": 4.0, "ε2": 19}, "dip_in_reflectance": {"wavelength_nm": 480, "reflectance_percent": 43}, "interband_ε2": {"0.5 eV": 35, "0.75 eV": 26, "1 eV": 28, "1.25 eV": 26, "1.5 eV": 21, "2 eV": 18, "3 eV": 15, "5 eV": 10}, "colour_CIELAB": {"L*": 74, "a*": 3, "b*": 3, "C*": 4}, "sunlight_absorbed_by_an_opaque_piece_percent": 48, "daylight_through_a_10_nm_film_percent": 28, "width_of_hyperbolic_range_eV": 0.0, "absorption_of_a_small_sphere_in_water_um2_per_um3": {"400 to 700 nm": 12, "700 to 1350 nm": 4.8}, "mean_interband_ε2_from_800_to_2500_nm": 26}, "ground_state": {"method": "r²SCAN", "program": "dft", "energy_above_hull_meV_per_atom": 49, "magnetic_order": "none"}, "notes_on_the_results": {"notes": ["The free electrons' plasma energy is 3.23 eV (2.4 across c and 4.4 along c). The plasmon is given for light polarised along c, where the crystal conducts best. That polarisation's ε₁ first rises through zero at 1.01 eV, but with an ε₂ of 30 that is too damped to count as a plasmon. The lowest zero that is sharp, or has little loss, is the plasmon at 14.86 eV.", "Up to 8 eV, the mean ε₂ of the transitions between bands has local peaks of 19 at 3.9 eV and 12 at 5.5 eV. For light polarised along c, the ε₂ of the transitions between bands is already over 1 at 0.3 eV, the lowest energy that is looked at, so no onset is given. A clear window, in which it stays under 1 just above the plasmon, is looked for only where the plasmon lies under 5 eV.", "At 633 nm, by axis, ε is 6.8 + 18i across c and −1.6 + 20i along c. Depending on the polarisation, it reflects 48% across c and 55% along c, a contrast of 7 points.", "The absorption of a small sphere of it in water has no strong, clear peak between 0.5 and 5 eV, but rises to 50 μm² per μm³ by 5 eV. The sphere's plasmon needs ε₁ near −3.5 and a small ε₂.", "From 0.39 eV to 1.00 eV, ε₁ is negative for one polarisation and positive for another, and that is the widest of several such stretches. But to count as hyperbolic it has to be larger in size than ε₂ in both, and no such range is 0.05 eV wide. Within that stretch it comes nearest at 0.72 eV, where ε is 16 + 28i across c and −18 + 30i along c."]}, "run_times": {"this_property": ["r²SCAN single point with independent-particle optics (6 atoms, 700 k-points, 81 bands, k·p interpolation between the k-points): 47 s on 4 vCPUs (AMD EPYC)."]}}